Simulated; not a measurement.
{"formula": "RbBaUO4", "space_group": "I4mm", "property": "magnetic ordering temperature, exchange couplings and magnons", "method": {"name": "r²SCAN+U (U = 1 eV on uranium) fit to collinear orders' energies, with a classical Monte Carlo", "program": "The DFT code and UppASD 6.0.2", "known_error": "Our tests had too few crystals with such spins to give its error."}, "notes": ["The couplings are from the energies of collinear orders, with the relaxed crystal held. 14 runs were made, in cells of up to 28 atoms. The k-meshes have 16 to 36 points.", "The Curie–Weiss temperature is much rougher than an ordering temperature, and can have the wrong sign where couplings compete.", "With the same couplings, quantum spins S would have mean-field and Curie–Weiss temperatures (S + 1)/S times as large as these classical ones.", "With a U the couplings and magnons may still be too strong. Classical spins order too low, which can hide that in the temperature.", "The remaining notes are on the crystal's structure and ground state.", "The ground state's moments on uranium are the spins alone, without the orbital moments that spin–orbit coupling brings. The real moments on uranium, and their order, may be quite different, or they may vanish.", "In our tests on UO₂, CeO₂ and CeF₃, the gap in r²SCAN+U was about 1 to 3 eV too narrow (against the measured gaps in Chen and Kaltsoyannis, J. Phys. Chem. C 126, 11426, 2022; Lukens et al., Chemical Science, 2023; and Itoh et al., Journal of Luminescence, 2009).", "With spin–orbit coupling a gap in r²SCAN+U is usually too narrow, so it needn't be nearer the real one than the gap without.", "r²SCAN+U can choose the wrong magnetic order, or give one to a crystal that really has none."], "caution": "Some of these results are doubtful; see the notes after them.", "structure": {"cell": {"a": 4.41, "c": 13.506}, "sites": [["Rb", "2a", 0, 0, 0], ["Ba", "2a", 0, 0, 0.2981], ["U", "2a", 0, 0, 0.6461], ["O", "2a", 0, 0, 0.4943], ["O", "2a", 0, 0, 0.7987], ["O", "4b", 0, 0.5, 0.1594]], "relaxed_in": "r²SCAN+U (U = 1 eV on uranium)", "starting_structure": "a calculated one from the Alexandria database"}, "values": {"neel_temperature_K": null}, "ground_state": {"method": "r²SCAN+U", "program": "dft", "energy_above_hull_meV_per_atom": 0, "magnetic_order": "antiferromagnetic"}, "notes_on_the_results": {"notes": ["Because of the f moments of U, none of the figures below is given as a value.", "They are fitted to E = −Σ J e·e over pairs of unit vectors, so a positive J favours parallel spins. There are 4 couplings, out to 8.8 Å, which take in those of longer bonds. The fit misses the energies by 0.00 meV per spin, where those energies span 5.1 meV per spin. The spins are U 1.0 μB, by the orders' net moments. Spin–orbit coupling is left out, and the functional describes the f moments of U badly, so what follows may be far from the truth.", "The chief couplings in meV, each with the first atom's number of such neighbours and how their spins lie: U–U −1.26 (4 at 4.41 Å, opposed), 0.00 (4 at 6.24 Å, parallel), 0.00 (8 at 7.44 Å, half opposed), −0.02 (4 at 8.82 Å, parallel).", "All of one atom's couplings add up to: U +4.95 meV. In such a sum each counts as positive where it favours this order. In the model, parallel spins lie 5.0 meV per spin above this order, with the structure held.", "In the model this order is stable against every small turn, so no spiral, canting or other order lies lower.", "In a classical Monte Carlo (UppASD) it orders at 7.8 K, against 19 K in mean field. In one direction its order has next to no stiffness, since its layers or chains are hardly coupled or since couplings cancel, and a lone layer or chain of such spins never quite orders. So the Monte Carlo's figure is only an estimate: the temperature at which the order spreads across the finite sample that was simulated, or across one of its layers. Whether and where the real crystal orders would depend on its anisotropy and on quantum fluctuations, which are left out. The Curie–Weiss temperature is −20 K for these classical spins.", "Magnons, by UppASD's linear spin-wave theory without anisotropy: their band is 10 meV wide, and long waves travel at 4.6 km/s in the fastest direction. The long waves' speed in the slowest direction couldn't be settled."]}, "run_times": {"this_property": ["r²SCAN+U single point, 10 runs (spin-polarised): from 59 s (14 atoms, 32 k-points) to 4.9 min (28 atoms, 24 k-points) on 4 vCPUs (Intel Xeon), summing to 25 min.", "r²SCAN+U single point, 4 runs (28 atoms, spin-polarised): from 22 s (18 k-points) to 93 s (24 k-points) on 16 vCPUs, summing to 4.0 min.", "UppASD, classical Heisenberg Monte Carlo temperature scan with the model's ground state and spin waves (2 spins and 20 couplings per cell, supercells of some thousands of spins): 58 s on 16 vCPUs (AMD EPYC).", "Together these used 3.0 vCPU-hours."]}}